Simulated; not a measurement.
{"formula": "Ba2Cu2ThS5", "space_group": "C2/m", "property": "Bader charges", "method": {"name": "r²SCAN, with Bader's analysis of the density", "program": "our DFT code", "known_error": "In our tests on over 100 crystals, our DFT code's and VASP's mean charges of an element differed by 0.01 e in the median, and by about 0.3 e at most, in perchlorates, where our DFT code's match a calculation with all the electrons."}, "notes": ["Sites are numbered by element in the order of the structure's list, and are given only where an element's atoms differ by 0.05 e or more.", "A Bader charge is not an oxidation state: in a salt it's usually smaller, and in an alloy it also counts how the atoms share the space.", "Our own script averages the atoms' charges, and gives any maximum of the density on a bond between two like atoms of a non-metal or metalloid to those atoms.", "The values leave out spin–orbit coupling.", "The remaining notes are on the crystal's structure and ground state.", "r²SCAN puts Cu's and Ag's filled d levels too high, so such a compound's gap is typically 0.6 to 1.1 eV too narrow, and can close."], "structure": {"cell": {"a": 13.657, "b": 4.128, "c": 9.44, "beta": 115.47}, "sites": [["Ba", "4i", 0.1759, 0, 0.6901], ["Cu", "4i", 0.4471, 0, 0.7014], ["Th", "2a", 0, 0, 0], ["S", "2d", 0, 0.5, 0.5], ["S", "4i", 0.1453, 0, 0.3127], ["S", "4i", 0.3867, 0, 0.0694]], "relaxed_in": "r²SCAN", "starting_structure": "a measured one from the Crystallography Open Database"}, "values": {"mean_charges_e": {"Ba": 1.49, "Cu": 0.44, "Th": 2.29, "S": -1.23}, "charges_of_unlike_sites_e": {"S1": -1.25, "S2": -1.2, "S3": -1.25}, "mean_basin_volumes_Å3": {"Ba": 26.2, "Cu": 13.8, "Th": 20.4, "S": 28.0}}, "ground_state": {"method": "r²SCAN", "program": "our DFT code", "energy_above_hull_meV_per_atom": 0, "magnetic_order": "none"}, "run_times": {"this_property": ["Our DFT code, r²SCAN single point with Bader charges (10 atoms, 189 k-points): 25 s on 4 vCPUs (AMD EPYC)."]}}